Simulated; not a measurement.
{"formula": "Sc2O3", "space_group": "Ia-3", "property": "point defect", "of": {"defect": "interstitial Ru"}, "method": {"name": "HSE06 supercell at one k-point, with the atoms relaxed from where r²SCAN left them after a search in PBEsol, and corrected for its size, with r²SCAN's changes of energy in a larger supercell of 160 atoms", "program": "VASP 6.6.1, with our DFT code for the band gap and the permittivities, and pydefect 0.10.1 for the correction", "known_error": "Twelve levels of V to Ni in five semiconductors, none an oxide or halide, lay 0.2 eV too near the valence band on average and up to 0.75; those tests had no larger supercell, no relaxation in the hybrid and no 4d or 5d guest. This method failed a later check on impurities of many sorts, though it would have passed without the cases in Ge. It missed 11 of 52 measured levels, and we allowed at most a fifth. With each missed one put at a band edge, it was off by 17% of the gap on average, and a guess of mid-gap by 24%. That leaves out 54 more, which it hadn't settled or hadn't been run for. Of the 33 in hosts other than Ge it missed 2, and was off by 9%, against that guess's 24%."}, "notes": ["Each charge's spin was chosen at a k-point that splits degenerate levels, and in PBEsol unless another came close there, so a higher one may be the true one. Only its likeliest places were calculated, so a lower one may have been missed. Only the nearest neighbours are listed, so longer bonds may be left out.", "The remaining notes are on the crystal's structure and ground state.", "The gap in r²SCAN is typically 20 to 30% too narrow, by our tests."], "caution": "Some of these results are doubtful; see the notes after them.", "values": {"host_band_gap_eV": 5.72, "stable_charges": [4, 3, 2, 1, 0], "further_charges_may_be_stable": true, "transition_levels": [{"charges": "+4/+3", "above_valence_band_eV": 0.44, "below_conduction_band_eV": 5.28}, {"charges": "+3/+2", "above_valence_band_eV": 1.43, "below_conduction_band_eV": 4.28}, {"charges": "+2/+1", "above_valence_band_eV": 4.03, "below_conduction_band_eV": 1.69}, {"charges": "+1/0", "above_valence_band_eV": 4.64, "below_conduction_band_eV": 1.08}], "capture_of_a_carrier": {"charge_before": 1, "captures": "hole", "zero_phonon_line_eV": 4.03, "relaxation_energy_eV": 1.4, "mean_phonon_energy_meV": 66, "huang_rhys_factor": 21.2, "classical_barrier_to_nonradiative_capture_eV": 1.24, "emission_peak_if_radiative_eV": 2.64, "emission_width_at_300_K_eV": 0.77}}, "structure": {"cell": {"a": 9.836}, "sites": [["Sc", "8a", 0, 0, 0], ["Sc", "24d", 0.2859, 0, 0.25], ["O", "48e", 0.0955, 0.1415, 0.6312]], "relaxed_in": "r²SCAN", "starting_structure": "a measured one from the Crystallography Open Database"}, "ground_state": {"method": "r²SCAN", "program": "our DFT code", "energy_above_hull_meV_per_atom": 0, "magnetic_order": "none"}, "notes_on_the_results": {"notes": ["Charges from +4 to 0 were calculated, in a supercell of 80 atoms whose images lie 9.8 Å apart. There, at one mean-value k-point, away from Γ, VASP relaxed 17 defect structures with PBEsol, and then, with r²SCAN, the best at each charge that the defect held. A relaxation stops, often at its first step in the second functional, once it is predicted to gain under 4 meV more in the first or 8 meV in the second, and that gain is counted. One that runs out of steps may have up to 50 meV left. The size correction (after Kumagai and Oba) uses a static permittivity of 15.6.", "VASP then relaxed the perfect cell and five of the defect's structures in HSE06, on the same lattice. The perfect cell's atoms moved by up to 0.01 Å, which gained 0.01 eV, and the defect's structures were given the same moves beforehand. The valence-band top is the perfect cell's highest level, moved by r²SCAN's step from its k-point to the true top. The gap of 5.72 eV is HSE06's by our DFT code on r²SCAN's structure, plus the 0.02 eV by which relaxing widened it at the cell's k-point.", "With r²SCAN, VASP also relaxed the states that are stable or nearly so in a larger supercell, of 160 atoms whose images lie 13.9 Å apart, and corrected them likewise. That changed their energies by +0.15 eV at +4, +0.05 eV at +3, −0.01 eV at +2, −0.01 eV at +1 and −0.03 eV at 0. HSE06 wasn't run in that cell, and its energies at those charges are given the same changes. A still larger cell might move a level by up to as much again, either way.", "As the Fermi level rises through the gap, the defect's charge goes from +4 to +3, then +2, then +1, then 0. (+4/+3) lies 0.44 eV above the valence-band top and 5.28 eV below the conduction-band bottom. (+3/+2) lies 1.43 eV above the valence-band top and 4.28 eV below the conduction-band bottom. (+2/+1) lies 4.03 eV above the valence-band top and 1.69 eV below the conduction-band bottom. (+1/0) lies 4.64 eV above the valence-band top and 1.08 eV below the conduction-band bottom. No negative state was found to be stable in the gap.", "Counting from the valence-band top, the study from r²SCAN's energies, in HSE06's gap of 5.70 eV on r²SCAN's structure, has (+4/+3) at 0.57 eV; (+3/+2) at 1.47 eV; (+2/+1) at 3.91 eV; (+1/0) at 4.40 eV.", "At a charge of +2, it has 6 O at 2.10 Å. At a charge of +1, with one unpaired electron and 77% of the atoms' spin on one Ru, it has 6 O at 2.12 to 2.32 Å. At a charge of +3, with one unpaired electron and 86% of the atoms' spin on one Ru, it has 6 O at 2.05 Å. At a charge of 0, it has 5 O at 2.11 to 2.51 Å and 3 Sc at 2.57 Å. At a charge of +4, with two unpaired electrons and 74% of the atoms' spin on one Ru, it has 6 O at 1.95 to 2.01 Å.", "The defect's own relaxation in HSE06 gained 0.04 eV at +4, 0.02 eV at +3, 0.02 eV at +2, 0.01 eV at +1 and 0.01 eV at 0.", "At a charge of +1 the defect can capture a hole from the valence-band top, which frees 4.03 eV. The atoms then move, by 1.9 amu^½ Å in mass-weighted distance, and give 1.40 eV to phonons, so the emission peaks at 2.64 eV. Of that relaxation, 0.34 eV is the correction for the cell's size, mostly for the ions' polarisation beyond it. The motion and its forces are only those within the cell. By the forces that set off that motion, the phonons' mean energy is 66 meV, and so the Huang–Rhys factor is 21. That makes the band 0.71 eV wide at half its height in the cold, and 0.77 eV at 300 K. The two states' parabolas cross 1.2 eV up, which is the classical barrier to capture without light. Any error in HSE06's gap passes into these energies. Stiff modes rule the phonons' mean energy, so the Huang–Rhys factor is a lower bound. This isn't the light of a transition within Ru's own d or f shells, which wasn't calculated. In our one test, HSE06 put the emission of C in GaN 0.6 eV too low.", "Where Ru has a partly filled d or f shell, its levels are less sure, since its starting structures and spins come from semilocal functionals, and a hybrid too can misplace such a shell. No run was made at a negative charge, since the search stops where PBEsol shows no level of the defect's own for more electrons, so such a state isn't ruled out.", "In the study in r²SCAN, the last hole at a charge of +4 is bound hardly more deeply, if at all, than one that traps itself in the perfect crystal, which gains 0.44 eV with its self-interaction avoided. So it may belong or pass to the host, and that charge may not be stable. HSE06 often makes so wide a gap too narrow, by a few tenths of an eV or, in the widest, by over 2 eV, so levels may lie further from one edge or both than is given, and one just inside the true gap may be missed.", "The functionals r²SCAN, HSE06 and DD-RSH-CAM agree that this defect can turn positive (a donor level), and that it is stable at a charge of +4, +3, +2, +1 and 0. A level counts here however deep it is, and needn't dope the crystal. Further charges may be stable in each. Of the levels that can be compared, (+4/+3) differs most: r²SCAN, HSE06 and DD-RSH-CAM put it 10%, 8% and 15% of the way up their gaps, and differ by 7% of the gap. These results aren't independent: each hybrid starts from r²SCAN's structures and spins and tries no other charge, and r²SCAN takes HSE06's band edges.", "Across a series of dopants between the atoms in this crystal, r²SCAN, HSE06 and DD-RSH-CAM mostly agree on the trend of the levels that all three give as values. Among 12 dopants, 86 pairs of those levels have the same charges and lie at least 5% of the gap apart in some functional, and all three put 81 of these pairs in the same order. That leaves out any level that one of them doesn't settle, on which they may agree less. On whether a dopant can turn positive, negative, both or neither anywhere in the gap, they agree for 13 of the 13 whose stable charges all three give.", "The remaining notes are on the crystal's structure and ground state.", "Only estimates put some other structures of this formula higher, so one may still be lower. They rest partly on a stored DFT result in ABINIT's r²SCAN, shifted by a fit to the scale of our DFT code's r²SCAN, and partly on a structure that a learned potential relaxed, and DFT didn't."]}, "run_times": {"this_property": ["Our DFT code, r²SCAN single point (40 atoms, 3×3×3 k-mesh): 9 s on 4 vCPUs (AMD EPYC).", "Our DFT code, HSE06 single point with band energies (40 atoms, 3×3×3 k-mesh, bands at 3 k-points): 2.1 min on 16 vCPUs (AMD EPYC).", "Our DFT code, r²SCAN single point with band energies (40 atoms, 4×4×4 k-mesh, bands at 4 k-points): 6 s on 16 vCPUs (AMD EPYC).", "Our DFT code, r²SCAN DFPT Γ-point phonons, permittivity and Born charges with their ground state (40 atoms, 3×3×3 k-mesh, further k-points of its own for the field's response): 77 s on 16 vCPUs (AMD EPYC).", "pydefect, finite-size charge corrections, 28 runs: 2 to 3 s each on 4 vCPUs, summing to 64 s.", "Its runs, timed or not, include those on the perfect crystal, and the semilocal search for the defect's structures."]}}